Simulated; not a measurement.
{"step": "Ni(CH3N(CH2)CH2CH2N(CH3)CH3)Cl2* → NiCl2* + CH3N(CH2)CH2CH2N(CH3)CH3*", "face": "NiAl(110)", "about": "Part of a network of reactions for the thermal atomic layer deposition of NiAl on itself. The slab was cut from the crystal at rev-vdW-DF2's lattice (a = 2.881 Å), and is 6.2 Å thick, with its lowest 50% of atoms held and Al and Ni outermost. In rev-vdW-DF2 it had the lowest surface energy of 8 endings of 5 low-index faces that aren't polar, each in its smallest cell, at chemical potentials midway between those of the film's equilibria with its two neighbouring solids. In rev-vdW-DF2's tests of this slab with Cl, CO and an adatom, a finer k-mesh than the energies' moved an energy of adsorption by up to 0.02 eV (1.2%), a wider cell (where the site was the same) by 0.01 eV (1.1%), and more held layers by 0.04 eV (2.9%), where the percentages are of those energies' mean size.", "method": "Plane-wave PAW DFT in our DFT code. rev-vdW-DF2 made the structures and vibrations, from starts that learned potentials proposed, and r²SCAN+rVV10, optB88-vdW and RPBE are single points on those structures. optB88-vdW is close kin to rev-vdW-DF2, so their agreement shows little, and RPBE has no dispersion, so it binds large fragments too weakly. A star marks what is adsorbed. Each fragment is alone in its cell on a clean face, where a film that grows is crowded and rough. Energies are electronic, with no zero-point energy unless they say so. The slab is Al56Ni56, with its lowest 56 atoms held, in a cell of 1.64 nm² by 25 Å, with a dipole correction. Its k-mesh is 2×2 shifted for structures and 3×3 for energies, which are extrapolated from a Gaussian smearing of 0.2 eV. Each energy had a search for lower electronic states. rev-vdW-DF2's also tested for a magnet, and the other methods have spin only where it found one. Wavenumbers are with the slab held still, so by the reduced mass the stretch of a bond to one of its atoms is too low, by up to about half where that atom is much the lighter. Reactants and products are each at their lowest found, and apart, from runs that aren't among those timed here. For a metal complex that any cycle doses, a whole silane, H2, O2, O3 and N2O, that is only among the forms in which it lands from the gas. Atoms count as bonded within 1.22 times the sum of their covalent radii plus 0.1 Å, and hollows of different stacking aren't told apart.", "search": "The learned potential PET-MAD began 32 scans, and refined the lowest, which it also tried at 24 other places. Another learned potential climbed from 32 copies of the lowest tops. A second search began from a low pose of Ni(CH3N(CH2)CH2CH2N(CH3)CH3)Cl2* that DFT had relaxed. DFT tried 6 of the lowest paths, and a lower one may exist. Moves between sites and conformers are taken to be faster than the step. One calculator jumped between all these structures, which is the likely cause of any warning on its trajectory's energy.", "known_errors": ["Against 15 barriers of small molecules on Ru, Rh, Ir and NiAl, derived from measurements (three are those of functionals that match molecular beams, one of them RPBE), the mean absolute error was 0.41 eV (46% of the mean size) in rev-vdW-DF2, 0.50 (55%) in r²SCAN+rVV10, 0.35 (39%) in optB88-vdW and 0.16 (18%) in RPBE. On average rev-vdW-DF2 put the 7 from the gas 0.56 eV (77%) too low, the 5 splittings on the surface 0.29 eV (31%) too low and the 3 recombinations 0.28 eV (22%) too high. In rev-vdW-DF2, 29 differences between them of over 0.2 eV (0.87 on average) were 58% off, and 86% had the right sign. So rev-vdW-DF2 missed our pass mark (0.2 eV and 25%, with differences under 50% off and 85% right in sign). RPBE met it. Trends between faces are barely tested. No measured case had a halogen, a precursor or a large ligand, or was on Mo or a silicide.", "In all 26 whole reactions that were checked against tabulated enthalpies (of metal halides, carbonyls and RuO₄), all four methods put the way from the gaseous precursor to the film too far uphill, by a mean 1.6 to 1.9 eV a molecule (47% to 57% of the mean size). Their spread doesn't show this error, and how it's shared among the steps is unknown.", "A random 162 steps were searched again on PET-MAD alone, about three times as hard and from another seed. In rev-vdW-DF2 its top was over 0.1 eV lower (about 14% of a typical barrier) in 24, and that much higher in 11. Only 10 of the lower ones were converged saddles that lead to the products, and those were at most 0.5 eV lower.", "As a test of the program alone, VASP made r²SCAN+rVV10 single points on the same structures for 1099 steps of smaller fragments without spin. Its barriers differed from our DFT code's by a mean 0.004 eV (0.6% of their mean size), and by at most 0.03."], "outcome": "The top is a saddle that was converged on DFT's forces, with a negative curvature along its mode. DFT relaxations from its two sides gave the structures before and after it. Those could stop at 0.05 eV/Å, so either may be a shelf and no true minimum.", "top_above_the_reactants_eV": {"rev-vdW-DF2": 0.47, "r²SCAN+rVV10": 0.7, "optB88-vdW": 0.49, "RPBE": 0.25, "range": "0.45 eV, 94% of their mean size (0.23 eV without RPBE)"}, "reaction_energy_eV": {"rev-vdW-DF2": -0.08, "r²SCAN+rVV10": 0.1, "optB88-vdW": 0.0, "RPBE": -0.1, "range": "0.20 eV, of values near zero (0.18 eV without RPBE)", "signs": "differ"}, "rates": {"about": "By transition-state theory, at kT/h over the highest in free energy of the top and the two sides, with no tunnelling, diffusion or count of equivalent paths. Where two fragments meet, a constant is per site, and is to be multiplied by both coverages. The adsorbate's atoms vibrate harmonically on a rigid slab, with imaginary modes and those under 50 cm⁻¹ raised to that, which understates the entropy of what is loosely bound.", "°C": [200, 300, 400], "forward": {"rev-vdW-DF2_zero_point_change_to_the_top_eV": -0.01, "rev-vdW-DF2_prefactor_over_the_top_at_300_°C_per_s": "1.3e+13", "log10_rate_constant_per_s": {"rev-vdW-DF2": [8.2, 9.1, 9.7], "r²SCAN+rVV10": [5.8, 7.1, 8.0], "optB88-vdW": [8.1, 9.0, 9.6], "RPBE": [10.6, 11.1, 11.4], "range": [4.8, 4.0, 3.4], "range_without_RPBE": [2.4, 2.0, 1.7]}}, "backward": {"rev-vdW-DF2_zero_point_change_to_the_top_eV": -0.03, "rev-vdW-DF2_prefactor_over_the_top_at_300_°C_per_s": "9.9e+12", "log10_rate_constant_per_s": {"rev-vdW-DF2": [7.4, 8.4, 9.1], "r²SCAN+rVV10": [6.9, 8.0, 8.7], "optB88-vdW": [8.1, 9.0, 9.6], "RPBE": [9.6, 10.2, 10.7], "range": [2.7, 2.2, 2.0], "range_without_RPBE": [1.2, 1.0, 0.9]}}}, "in_rev-vdW-DF2": {"apart": {"Ni(CH3N(CH2)CH2CH2N(CH3)CH3)Cl2*": "Ni to 1 Al and 2 Ni; C to 1 Al and 1 Ni; N to 1 Al; Cl to 1 Al (×2)", "NiCl2*": "Ni to 2 Al and 2 Ni; Cl to 1 Al (×2)", "CH3N(CH2)CH2CH2N(CH3)CH3*": "C to 1 Ni; N to 1 Al (×2)"}, "along_the_path": {"before": {"eV_against_the_top_on_the_structures_mesh": -0.48, "parting_Ni1–N16_Å": 2.23, "bonded": "Ni to 1 Al and 2 Ni; C to 1 Al and 1 Ni; N to 1 Al; Cl to 1 Al (×2)"}, "top": {"eV_against_the_top_on_the_structures_mesh": 0.0, "parting_Ni1–N16_Å": 3.82, "bonded": "Ni to 1 Ni; C to 1 Ni; N to 1 Al; Cl to 1 Al (×2)"}, "after": {"eV_against_the_top_on_the_structures_mesh": -0.34, "parting_Ni1–N16_Å": 4.96, "bonded": "Ni to 2 Al and 2 Ni; C to 1 Ni; N to 1 Al; Cl to 1 Al (×2)"}}, "at_the_top": {"bonds_to_the_slab_Å": {"Ni1–Ni(s)": [2.35], "C2–Ni(s)": [2.03], "N5–Al(s)": [2.06], "Cl25–Al(s)": [2.39], "Cl26–Al(s)": [2.37]}, "own_bonds_Å": {"C2–N5": 1.51, "N5–C6": 1.48, "N5–C10": 1.49, "C10–C13": 1.53, "C13–N16": 1.47, "N16–C17": 1.46, "N16–C21": 1.46, "Ni1–Cl25": 2.14, "Ni1–Cl26": 2.14}, "bader_charge_e": -1.44, "bader_charges_e": {"Ni1": 0.34, "C2": -0.02, "N5": -1.13, "C6": 0.29, "C10": 0.28, "C13": 0.33, "N16": -0.95, "C17": 0.32, "C21": 0.33, "Cl25": -0.69, "Cl26": -0.69}, "work_function_eV": {"clean": 4.87, "with_it": 4.19}, "d_band_centre_of_the_bonded_atoms_when_clean_eV": -1.54, "largest_move_of_a_slab_atom_Å": 0.17, "wavenumbers_cm-1": "44i 38 46 56 65 83 85 98 109 118 164 171 174 197 203 239 251 257 260 270 305 350 368 381 395 429 475 503 595 622 737 791 870 910 993 1003 1026 1030 1045 1080 1104 1126 1135 1159 1173 1231 1248 1278 1300 1323 1355 1391 1392 1399 1410 1416 1425 1429 1433 1438 1441 1443 1454 2820 2822 2833 2842 2918 2944 2962 2966 2971 2974 2991 3006 3007 3014 3016", "structure_Å": "Ni1 0.00 0.00 2.08; C2 2.69 -3.72 1.85; H3 2.11 -4.54 2.29; H4 2.37 -2.79 2.34; N5 4.16 -3.95 2.16; C6 4.38 -5.18 2.96; H7 5.46 -5.35 3.07; H8 3.95 -6.04 2.43; H9 3.90 -5.09 3.95; C10 4.78 -2.77 2.82; H11 4.80 -1.96 2.07; H12 5.83 -3.04 3.02; C13 4.06 -2.28 4.08; H14 3.42 -3.07 4.49; H15 4.82 -2.04 4.87; N16 3.22 -1.11 3.81; C17 4.01 0.10 3.67; H18 4.52 0.38 4.62; H19 4.78 -0.02 2.89; H20 3.36 0.94 3.36; C21 2.20 -0.94 4.84; H22 1.57 -0.08 4.59; H23 1.56 -1.83 4.89; H24 2.64 -0.76 5.84; Cl25 0.18 2.11 2.44; Cl26 -0.33 -2.09 2.40; Ni(s) -0.05 0.04 -0.27; Ni(s) 2.31 -3.31 -0.10; Al(s) 4.69 -4.12 0.17; Al(s) -0.05 2.56 0.10; Al(s) -0.06 -2.48 0.08"}}, "notes": ["Whatever has over nine atoms other than H is in a wider cell than the rest. Each energy is taken against its own cell's clean slab."], "run_times": ["a search for a fragment's poses with the learned potential PET-MAD (138 atoms): 1,879 s on 16 vCPUs (Intel Xeon).", "a search for a step's saddles with the learned potential PET-MAD, 2 runs (138 atoms): 2,645 to 3,097 s each on 16 vCPUs (AMD EPYC).", "rev-vdW-DF2 search for a saddle and its ends in our DFT code, with the learned potential PET-MAD choosing the steps, 3 runs (138 atoms): 3,429 to 4,439 s each on 16 vCPUs (AMD EPYC, Intel Xeon).", "rev-vdW-DF2 relaxation of a slab in our DFT code (112 atoms): 39 s on 16 vCPUs (AMD EPYC).", "rev-vdW-DF2 single point on a slab in our DFT code, with a search for lower electronic states, 3 runs (112 to 138 atoms): 30 to 388 s each on 16 vCPUs (AMD EPYC, Intel Xeon).", "r²SCAN+rVV10 single point on a slab in our DFT code, with a search for lower electronic states, 2 runs (112 to 138 atoms): 181 to 275 s each on 16 vCPUs (AMD EPYC).", "optB88-vdW single point on a slab in our DFT code, with a search for lower electronic states, 2 runs (112 to 138 atoms): 49 to 95 s each on 16 vCPUs (AMD EPYC).", "RPBE single point on a slab in our DFT code, with a search for lower electronic states, 2 runs (112 to 138 atoms): 39 to 97 s each on 16 vCPUs (AMD EPYC, Intel Xeon).", "searches for saddles and their ends with a learned potential, and not DFT (138 atoms): 28 s on one shared H100.", "rev-vdW-DF2 force constants of an adsorbate by finite differences in our DFT code, 5 runs (138 atoms): 1,069 to 3,581 s each on 16 vCPUs (AMD EPYC, Intel Xeon)."]}